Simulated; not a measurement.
{"formula": "Zn(HSeO3)2·2H2O", "space_group": "P2_1/c", "property": "Seebeck coefficient against doping and temperature", "of": {"carriers": "electrons"}, "method": {"name": "Boltzmann equation at a constant relaxation time, on HSE06's bands with spin–orbit coupling, as our own script fitted them to its levels and r²SCAN's", "program": "The DFT code and BoltzTraP2 26.3.1", "known_error": "In our only tests with gaps over 1 eV in r²SCAN, on three oxides and TiCoSb, whose gaps reach 2.2 eV, it fell short of all 14 measured coefficients, typically by a third."}, "notes": ["BoltzTraP2 interpolated the bands from 178 k-points that symmetry leaves distinct, and misses further points near the edges by about 2 meV.", "Each mass is that of one parabolic band with as many electrons and the same conductivity or Seebeck coefficient.", "The values without an axis are for grains of all orientations side by side. In so low a symmetry the axes are the conductivity's principal ones, which are found anew at each doping and temperature.", "While one sign of carrier conducts, the coefficient depends on how the relaxation time changes with energy, and not on its length. The second set of values has scattering in proportion to the density of states, which in doped crystals missed measurements by more, nearly always falling short, and sometimes had the wrong sign.", "The highest power factor is sought among the dopings of 10¹⁷ to 10²¹ per cm³ that give the coefficient the carriers' own sign, and leave the Fermi level within 0.5 eV of the gap.", "Doping only moves the Fermi level in the static crystal's bands, which is crude at 10²¹ per cm³. Phonon drag and polarons are left out, and whether the crystal can be so doped or so heated isn't calculated.", "The remaining notes are on the crystal's structure and ground state.", "The gap in r²SCAN+rVV10 is typically 20 to 30% too narrow, by our tests."], "caution": "Some of these results are doubtful; see the notes after them.", "values": {"net_doping_per_cm3": [1e+18, 1e+19, 1e+20, 1e+21], "seebeck_coefficient_microvolt_per_K": {"300 K": [-616, -418, -227, -84], "600 K": [-708, -510, -314, -132], "900 K": [-749, -550, -353, -158]}, "seebeck_coefficient_with_scattering_by_density_of_states_microvolt_per_K": {"300 K": [-556, -359, -172, -55], "600 K": [-655, -457, -263, -104], "900 K": [-708, -510, -313, -131]}, "seebeck_coefficient_by_axis_microvolt_per_K": {"best conducting": {"300 K": [-621, -423, -233, -90], "600 K": [-716, -518, -322, -138], "900 K": [-754, -556, -358, -162]}, "second": {"300 K": [-627, -430, -239, -93], "600 K": [-718, -520, -323, -136], "900 K": [-754, -556, -358, -161]}, "third": {"300 K": [-582, -384, -189, -11], "600 K": [-643, -445, -247, -55], "900 K": [-687, -488, -291, -105]}}, "conductivity_over_relaxation_time_1e18_per_ohm_m_s": {"300 K": [0.013, 0.13, 1.3, 12], "600 K": [0.012, 0.12, 1.2, 11], "900 K": [0.011, 0.11, 1.1, 9.8]}, "conductivity_over_relaxation_time_by_axis_1e18_per_ohm_m_s": {"best conducting": {"300 K": [0.026, 0.26, 2.6, 25], "600 K": [0.025, 0.25, 2.5, 24], "900 K": [0.023, 0.23, 2.3, 22]}, "second": {"300 K": [0.0072, 0.072, 0.73, 7.3], "600 K": [0.0072, 0.072, 0.72, 7.0], "900 K": [0.0067, 0.067, 0.66, 6.3]}, "third": {"300 K": [0.0066, 0.065, 0.61, 2.8], "600 K": [0.004, 0.039, 0.37, 2.1], "900 K": [0.0026, 0.026, 0.25, 1.6]}}, "fermi_level_above_the_conduction_band_bottom_eV": {"300 K": [-0.12, -0.06, 0.01, 0.12], "600 K": [-0.3, -0.18, -0.06, 0.1], "900 K": [-0.5, -0.32, -0.14, 0.08]}, "conductivity_mass_in_electron_masses": {"300 K": [2.1, 2.1, 2.2, 2.4], "600 K": [2.4, 2.4, 2.4, 2.6], "900 K": [2.6, 2.6, 2.6, 2.9]}, "seebeck_mass_in_electron_masses": {"300 K": [2.6, 2.6, 2.6, 2.9], "600 K": [2.6, 2.6, 2.6, 2.6], "900 K": [2.4, 2.4, 2.4, 2.2]}, "highest_power_factor_over_relaxation_time_1e10_W_per_m_K2_s": {"300 K": 8.6, "600 K": 20, "900 K": 25}, "doping_at_that_power_factor_per_cm3": {"300 K": 6e+20, "600 K": 7e+20, "900 K": 8e+20}, "seebeck_coefficient_at_that_power_factor_microvolt_per_K": {"300 K": -112, "600 K": -161, "900 K": -178}, "gap_of_these_bands_eV": 5.88}, "structure": {"cell": {"a": 7.065, "b": 6.8, "c": 8.376, "beta": 120.75}, "sites": [["Zn", "2a", 0, 0, 0], ["H", "4e", 0.1121, 0.2152, 0.3725], ["H", "4e", 0.2028, 0.1602, 0.5825], ["H", "4e", 0.495, 0.5279, 0.2634], ["Se", "4e", 0.3344, 0.7354, 0.3899], ["O", "4e", 0.0811, 0.679, 0.3454], ["O", "4e", 0.1963, 0.2332, 0.0016], ["O", "4e", 0.2891, 0.5682, 0.7534], ["O", "4e", 0.3455, 0.5441, 0.2455]], "relaxed_in": "r²SCAN+rVV10", "starting_structure": "a measured one from the Crystallography Open Database"}, "ground_state": {"method": "r²SCAN+rVV10", "program": "dft", "energy_above_hull_meV_per_atom": 0, "magnetic_order": "none"}, "notes_on_the_results": {"notes": ["The bands are r²SCAN's, corrected by a fit to HSE06's own levels at 50 k-points. Near the edges the fit misses a point that is left out of it by about 14 meV, on average.", "The bands have a gap of 5.88 eV, against a gap of 4.72 eV in r²SCAN with spin–orbit coupling.", "Within 0.3 eV of their bottom, the conduction bands have minima at the zone-boundary point k = (0.5, 0, 0) (one valley). Here k is in the reciprocal axes of the conventional cell. Near the valence band's top the fit misses one of HSE06's own levels by 44 meV. Valleys with a barrier of under 15 meV between them count as one.", "The remaining notes are on the crystal's structure and ground state.", "Its volume ends 5% smaller than in the measured structure from which it began. The calculation leaves out thermal and zero-point expansion."]}, "run_times": {"this_property": ["r²SCAN single point (34 atoms, 30 k-points): 12 s on 4 vCPUs (AMD EPYC).", "r²SCAN single point (34 atoms, 120 k-points): 13 s on 16 vCPUs (AMD EPYC).", "r²SCAN single point with band energies, 3 runs (34 atoms, 30 k-points): from 8 s (bands at 10 k-points) to 14 s (bands at 85 k-points) on 16 vCPUs (AMD EPYC), summing to 32 s.", "r²SCAN+SOC single point with band energies, 5 runs (34 atoms, 30 k-points): from 24 s (bands at 8 k-points) to 1.7 min (bands at 76 k-points) on 16 vCPUs (Intel Xeon), summing to 5.0 min.", "Gaussian-process model of a hybrid's correction to the bands, 4 runs: 2 to 3 s each on 4 vCPUs (AMD EPYC), summing to 9 s.", "HSE06+SOC single point with band energies, 7 runs (34 atoms, 18 k-points, bands at 6 k-points, light settings): 61 s to 2.8 min each on 32 vCPUs, summing to 13 min.", "BoltzTraP2, band interpolation and Boltzmann transport (34 atoms, 16 bands, 178 irreducible k-points): 5 s on 4 vCPUs (AMD EPYC).", "BoltzTraP2, band interpolation and search for valleys (34 atoms, 16 bands, 178 irreducible k-points): 2 s on 4 vCPUs (AMD EPYC).", "Together these used 8.4 vCPU-hours."]}}